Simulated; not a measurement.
{"formula": "Sr2Rh3IrSn4", "space_group": "P-4m2", "property": "band gap", "method": {"name": "HSE06, without phonons or spin–orbit coupling", "program": "dft", "known_error": "In our tests HSE06 closed several narrow gaps, of up to 0.3 eV, and an optical one of 0.75 eV. A zero can also be false where the real crystal has a lower symmetry."}, "structure": {"cell": {"a": 4.52, "c": 10.843}, "sites": [["Sr", "2g", 0, 0.5, 0.2437], ["Rh", "1a", 0, 0, 0], ["Rh", "2g", 0, 0.5, 0.6295], ["Ir", "1b", 0.5, 0.5, 0], ["Sn", "1c", 0.5, 0.5, 0.5], ["Sn", "1d", 0, 0, 0.5], ["Sn", "2g", 0, 0.5, 0.8737]], "relaxed_in": "r²SCAN", "starting_structure": "a calculated one from the Alexandria database"}, "values": {"band_gap_eV": 0.0, "band_gap_with_spin_orbit_eV": null}, "ground_state": {"method": "r²SCAN", "program": "dft", "energy_above_hull_meV_per_atom": 12, "band_gap_eV": 0.0, "band_gap_with_spin_orbit_eV": 0.0, "magnetic_order": "none"}, "notes_on_the_results": {"notes": ["HSE06 with spin–orbit coupling wasn't run, since so plain a metal would have no gap with it either."]}, "run_times": {"this_property": ["HSE06 single point with band energies (10 atoms, 72 k-points, bands at 8 k-points): 39 s on 16 vCPUs (AMD EPYC)."]}}